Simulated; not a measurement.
{"formula": "Co3O2F4", "space_group": "P-1", "property": "magnetic ground state among collinear orders", "method": {"name": "r²SCAN+U (U = 2.3 eV on Co)", "program": "dft", "known_error": "On oxides and halides with a U in our tests, it told rightly whether a magnet has a net moment or is an antiferromagnet in 158 of 184, missed measured ordered moments by 0.3 μB on average, and gave an order to 10 of 11 that really have none. Its competing phases and elements may have used any of our builds. Put on one zero, their energies agreed within 0.13 meV per atom in nine of ten, but about one magnetic run in fifty ended in another state."}, "notes": ["The moments are spins alone, and a site's is that within a sphere whose radius is about 0.4 of its atom's shortest bond.", "A label such as Co1 counts that element's sites, in the structure's order.", "In our tests on five chlorides and bromides, the gap in r²SCAN with a U was up to 1.5 eV too narrow. We have tested no fluoride, whose gap may be several eV too narrow."], "caution": "Some of these results are doubtful; see the notes after them.", "values": {"magnetic_order": "ferrimagnetic", "kind_of_order_is_decided_in_this_method": false, "net_moment_μB_per_formula_unit": 3.0, "magnetisation_T": 0.35, "site_moments_μB": {"Co1": 2.6, "Co2": 2.53, "Co3": -2.75, "Co4": 2.86, "O1": 0.21, "O2": -0.31, "F1": 0.05, "F2": 0.1, "F3": 0.07, "F4": 0.05}, "list_of_orders": [{"order": "spins opposed in none of the Co4–Co4 pairs at 3.03 Å, none of the Co1–Co3 pairs at 3.07 Å, all of the Co2–Co4 pairs at 3.08 Å, all of the Co3–Co4 pairs at 3.48 Å, all at 3.77 Å and all at 3.81 Å", "energy_meV_per_magnetic_atom": -66}, {"order": "spins opposed in none of the Co4–Co4 pairs at 3.03 Å, all of the Co1–Co3 pairs at 3.07 Å, all of the Co2–Co4 pairs at 3.08 Å, all of the Co3–Co4 pairs at 3.48 Å, all at 3.77 Å and all at 3.81 Å", "energy_meV_per_magnetic_atom": -59}, {"order": "spins opposed in none of the Co4–Co4 pairs at 3.03 Å, none of the Co1–Co3 pairs at 3.07 Å, all of the Co2–Co4 pairs at 3.08 Å, all of the Co3–Co4 pairs at 3.48 Å, none at 3.77 Å and all at 3.81 Å", "energy_meV_per_magnetic_atom": -59}, {"order": "the ground state's order (spins opposed in none of the Co4–Co4 pairs at 3.03 Å, all of the Co1–Co3 pairs at 3.07 Å, none of the Co2–Co4 pairs at 3.08 Å, all of the Co3–Co4 pairs at 3.48 Å, all at 3.77 Å and all at 3.81 Å)", "energy_meV_per_magnetic_atom": -53}, {"order": "spins opposed in all of the Co4–Co4 pairs at 3.03 Å, none of the Co1–Co3 pairs at 3.07 Å, all of the Co2–Co4 pairs at 3.08 Å, none of the Co3–Co4 pairs at 3.48 Å, 2/3 at 3.77 Å and all at 3.81 Å", "energy_meV_per_magnetic_atom": -37}, {"order": "parallel spins", "energy_meV_per_magnetic_atom": 0}]}, "structure": {"cell": {"a": 4.642, "b": 5.612, "c": 7.612, "alpha": 86.47, "beta": 86.93, "gamma": 87.16}, "sites": [["Co", "1a", 0, 0, 0], ["Co", "1e", 0.5, 0.5, 0], ["Co", "2i", 0.0162, 0.6491, 0.3257], ["Co", "2i", 0.4686, 0.1797, 0.3448], ["O", "2i", 0.1979, 0.3589, 0.4454], ["O", "2i", 0.1831, 0.6955, 0.115], ["F", "2i", 0.2265, 0.035, 0.7532], ["F", "2i", 0.308, 0.1919, 0.1065], ["F", "2i", 0.2988, 0.8688, 0.4377], ["F", "2i", 0.3004, 0.5539, 0.7619]], "relaxed_in": "r²SCAN+U (U = 2.3 eV on Co)", "starting_structure": "a calculated one from the Materials Project"}, "ground_state": {"method": "r²SCAN+U", "program": "dft", "energy_above_hull_meV_per_atom": 89}, "notes_on_the_results": {"notes": ["By their coarse meshes of k-points, the list's energies can be several meV off.", "Another structure of this formula, one from the Materials Project in space group Pmn2_1, lies 11 meV per atom below the crystal.", "Spins are parallel out to 3.05 Å, and opposed in all of the Co1–Co3 pairs at 3.07 Å and in none of the Co2–Co4 pairs at 3.09 Å.", "This is the lowest state found from 46 collinear starts. The list's distances and energies, per Co, are from rougher runs with fewer k-points, on the structure relaxed from parallel spins. With the two compared states relaxed and with the full k-points, this state lies 105 meV per Co below parallel spins. The order that is lowest in the list ends 26 meV per Co above this one. The list leaves out further states, from −55 up.", "The electrons with a U may settle in several states, and this is the lowest that a search found in this cell. A run that starts from free atoms' orbitals, with high parallel spins, ends instead in a metal. That lies 8 meV per atom above the lowest state that a search of the orbitals finds, with both on a starting guess that a learned potential had relaxed and DFT hadn't."]}}